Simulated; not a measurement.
{"material": "amorphous SiO₂/largely crystalline HfO₂ with an oxide layer of 50% Al and 50% W", "family": "dipole layers between amorphous silica and largely crystalline hafnia", "design": {"dopant": "Al", "codopant": "W", "share": 50}, "added_cations_1e14_per_cm2": {"Al": 3.63, "W": 3.63}, "method": "Learned potentials made this structure. NEP89 quenched the two films, and PET-MAD relaxed them, and then, with every mass set to 25 u, melted the middle of the stack at 5000 K, held it at 3200 K for 4.5 ps, cooled it to 1400 K in 9 ps and then to 100 K, and relaxed it. r²SCAN at 500 eV (PAW, Γ point, dipole correction) then relaxed it for up to 12 steps, towards 0.12 eV/Å. Atoms tagged 0 stayed where the potentials put them, and those tagged 2 moved as one body. The undoped stacks' and crystalline oxides' values were calculated beforehand in the DFT code, with the same PAW files. A threshold shift is the vacuum step of a blank, which is the same stack with a layer of HfO₂, less this stack's.", "check_against_measurements": "This method missed its check: for six elements, differences between mean shifts were 0.32 V off, where 0.25 was allowed and predicting no change gives 0.44. That supports a large change's direction, and not its size. The other quantities are unchecked. Measured with Al alone, in other stacks: +40 mV for each 10¹⁴/cm² (Suarez-Segovia et al., IEEE Electron Device Letters), and +0.12 V for 0.56 nm of its oxide (Zheng et al., IEEE Transactions on Electron Devices, 2022). No measured shift was compared for W.", "limits": "There is no silicon channel, gate metal or fixed charge, and the layer was put at the interface by hand. The potentials have no explicit long-range electrostatics. PET-MAD's energies favour large dipoles more than r²SCAN's do, so it probably exaggerates differences between layers. The slab's free faces can set its gap. The melt's height is fixed by an assumed volume for each oxide, which the added thickness mostly repeats.", "note": "This is one small glass. Its step scatters from glass to glass by 0.6 to 1.2 V, depending on the layer, so only the mean of many is a prediction. A state's shares are as the DFT code divides it among the atoms, and another division would give other shares.", "zero_of_the_shifts": "The blank only adds HfO₂ to HfO₂, which should shift nothing, yet its vacuum step lies 0.26 ± 0.05 V from that of the stack with no layer, for an unknown cause. So the zero of these shifts is unsure by about that much, and those from the blank were mostly more negative than the measured ones.", "threshold_shift_of_all_cells_V": {"mean": 0.095, "standard_error": 0.073, "cells": 124, "mean_from_the_stack_with_no_layer": 0.362}, "r2SCAN": {"vacuum_step_hafnia_less_silica_eV": -1.5, "slab_gap_eV": 3.459, "highest_filled_state_shares": {"Si": 0.0, "O": 0.95, "Hf": 0.05, "Al": 0.0, "W": 0.0}, "lowest_empty_state_shares": {"Si": 0.01, "O": 0.38, "Hf": 0.02, "Al": 0.01, "W": 0.58}, "threshold_shift_V": -0.04, "largest_force_left_eV_per_angstrom": 0.108, "dopants": {"Al": {"effective_coordination_number": 3.94, "oxygen_bond_angstrom": 1.757, "share_of_its_oxygens_on_Si": 0.0, "share_of_its_oxygens_on_Hf": 0.8}, "W": {"effective_coordination_number": 4.82, "oxygen_bond_angstrom": 1.854, "share_of_its_oxygens_on_Si": 0.21, "share_of_its_oxygens_on_Hf": 0.53}}, "Si_O_Si_bridges": 45, "oxygens_on_one_Si": 6, "O_O_bonds": 0}, "structure_from_the_learned_potentials": {"cell_angstrom": [10.5, 10.5, 30.0], "elements": "Si O Si O O O O Si Si Si O Si Si O O O O O Si O O O Si Si O O Si O O Si Si O Si O O O O O Si O O Si O O O O O Si Si O O O O Si Si O O O O O O Si Si O O O O Si O Si O O O Hf Hf O Hf Hf O Hf Hf O O O O O O O O O Hf Hf Hf O O O O O O O Hf Hf Hf Hf O O O O Hf O O O Hf O O Hf O O O O O Hf O O O O O Hf O O O O Hf O Hf Hf Hf Hf O O O O O Hf O Al O O O O W Al Al O Al O O O W O O O O O W O O W O O", "tags": "11111001000011011001110101010110000100111000010100101100000111001011101122211121121121111122211112121112121211111212221211212212111211111211122111111111111111111111111111", "positions_angstrom": [[6.409, 6.793, 9.736], [0.654, 7.457, 13.242], [1.892, 4.398, 10.646], [3.377, 1.142, 12.153], [7.263, 0.226, 9.966], [4.228, 0.771, 6.068], [3.615, 0.023, 8.423], [10.207, 6.205, 10.153], [8.544, 1.323, 6.184], [1.654, 8.799, 6.689], [7.317, 7.693, 6.166], [6.32, 3.353, 6.22], [7.708, 4.515, 10.964], [7.264, 3.275, 10.028], [10.498, 6.438, 8.61], [6.594, 5.707, 10.947], [8.992, 5.181, 10.283], [3.289, 8.769, 6.519], [4.272, 9.977, 7.038], [6.921, 8.205, 10.257], [0.727, 1.03, 12.272], [9.686, 2.19, 16.605], [1.027, 1.058, 5.9], [5.867, 3.024, 9.251], [3.034, 5.487, 8.085], [4.945, 2.062, 10.168], [7.544, 6.204, 6.808], [10.064, 7.684, 10.766], [8.376, 9.32, 8.049], [4.868, 1.142, 11.533], [8.578, 2.763, 13.317], [3.107, 3.1, 7.194], [0.102, 6.146, 7.03], [7.594, 2.522, 5.636], [7.888, 10.376, 5.768], [8.696, 1.493, 12.311], [9.104, 5.886, 6.501], [1.35, 9.315, 8.23], [1.996, 1.586, 11.508], [9.728, 0.29, 10.094], [0.859, 5.542, 11.06], [2.081, 4.222, 7.73], [1.308, 1.248, 7.505], [0.946, 4.78, 6.722], [2.177, 1.953, 5.122], [1.902, 3.182, 11.654], [8.712, 1.345, 7.829], [6.629, 9.606, 10.977], [7.343, 9.203, 6.769], [6.665, 4.953, 6.228], [5.854, 1.618, 12.695], [1.139, 9.95, 5.641], [5.107, 10.082, 11.117], [4.063, 5.549, 9.303], [8.544, 0.18, 8.953], [5.803, 9.532, 7.16], [6.145, 2.661, 7.699], [0.892, 7.412, 6.38], [7.179, 6.339, 8.387], [7.958, 4.003, 12.46], [1.475, 3.803, 9.178], [9.817, 0.493, 11.729], [2.012, 0.276, 8.617], [4.918, 3.121, 5.384], [3.326, 5.132, 10.664], [10.025, 1.533, 5.54], [1.877, 0.983, 10.021], [9.914, 8.021, 12.329], [5.175, 4.448, 9.036], [3.613, 2.255, 5.894], [4.823, 6.961, 9.419], [9.8, 9.586, 12.495], [1.943, 9.688, 23.03], [8.949, 8.017, 24.16], [0.21, 5.58, 22.552], [0.155, 6.358, 20.607], [8.943, 2.602, 21.896], [8.01, 3.248, 16.774], [8.959, 4.591, 23.057], [3.656, 0.646, 19.749], [5.506, 7.848, 20.419], [7.2, 6.772, 24.288], [6.779, 9.074, 15.289], [7.117, 1.162, 21.786], [5.447, 1.625, 23.734], [7.413, 8.927, 20.577], [8.59, 7.3, 12.825], [3.701, 6.86, 20.735], [2.221, 9.779, 19.931], [5.166, 4.445, 18.653], [3.69, 0.289, 23.567], [7.191, 0.289, 23.578], [5.447, 8.025, 24.153], [5.069, 9.754, 19.95], [3.72, 3.708, 21.495], [7.199, 9.454, 12.514], [1.895, 2.101, 19.956], [3.702, 9.211, 24.87], [0.294, 1.066, 21.724], [8.95, 1.621, 23.75], [8.306, 9.008, 16.896], [7.096, 0.298, 19.812], [1.765, 7.727, 20.329], [3.71, 5.584, 22.55], [7.215, 10.287, 17.944], [1.949, 1.625, 23.732], [7.138, 6.268, 20.534], [1.938, 7.118, 22.353], [5.1, 5.639, 14.199], [3.733, 1.171, 21.7], [3.773, 9.106, 16.955], [10.392, 8.937, 20.285], [1.932, 2.734, 21.966], [5.46, 4.598, 23.047], [6.157, 2.406, 16.78], [0.189, 0.287, 23.577], [5.44, 7.117, 22.348], [3.699, 6.77, 24.291], [3.661, 1.981, 18.105], [0.195, 9.207, 24.878], [1.498, 9.983, 15.693], [0.274, 0.347, 19.699], [7.189, 9.21, 24.878], [5.598, 1.846, 19.781], [1.959, 4.595, 23.048], [0.2, 6.766, 24.297], [7.229, 3.659, 21.522], [7.215, 5.581, 22.55], [7.912, 3.809, 18.646], [9.966, 9.929, 17.792], [8.946, 1.253, 19.979], [5.449, 9.69, 23.018], [5.57, 2.008, 14.654], [9.477, 4.667, 15.903], [3.684, 7.259, 17.388], [6.795, 5.491, 18.565], [5.482, 2.718, 21.955], [1.946, 8.02, 24.158], [4.212, 0.73, 15.081], [8.356, 7.402, 18.308], [0.164, 3.633, 21.533], [8.952, 7.114, 22.352], [8.943, 9.684, 23.032], [8.944, 7.567, 20.251], [1.4, 3.802, 17.14], [5.238, 2.773, 18.248], [1.456, 4.884, 14.591], [3.065, 8.65, 14.134], [4.5, 6.283, 15.865], [9.25, 10.3, 15.461], [0.165, 0.52, 16.288], [2.005, 2.571, 18.202], [8.309, 5.925, 15.513], [1.112, 1.083, 17.934], [3.271, 9.879, 15.481], [7.088, 6.075, 14.248], [7.158, 5.186, 16.612], [5.423, 7.167, 18.544], [7.133, 8.083, 13.829], [8.712, 7.585, 15.435], [3.319, 6.1, 13.274], [4.801, 3.735, 14.351], [1.238, 1.912, 15.308], [2.138, 7.061, 18.589], [0.57, 3.651, 15.438], [1.973, 7.032, 15.942], [5.524, 7.602, 13.284], [2.173, 7.115, 14.199], [7.637, 2.562, 14.638], [10.024, 3.182, 13.879]]}, "structure_after_r2SCAN": {"cell_angstrom": [10.5, 10.5, 30.0], "elements": "Si O Si O O O O Si Si Si O Si Si O O O O O Si O O O Si Si O O Si O O Si Si O Si O O O O O Si O O Si O O O O O Si Si O O O O Si Si O O O O O O Si Si O O O O Si O Si O O O Hf Hf O Hf Hf O Hf Hf O O O O O O O O O Hf Hf Hf O O O O O O O Hf Hf Hf Hf O O O O Hf O O O Hf O O Hf O O O O O Hf O O O O O Hf O O O O Hf O Hf Hf Hf Hf O O O O O Hf O Al O O O O W Al Al O Al O O O W O O O O O W O O W O O", "tags": "11111001000011011001110101010110000100111000010100101100000111001011101122211121121121111122211112121112121211111212221211212212111211111211122111111111111111111111111111", "positions_angstrom": [[6.382, 6.817, 9.715], [0.326, 7.367, 13.252], [1.859, 4.394, 10.63], [3.288, 1.254, 12.125], [7.223, 0.259, 9.925], [4.228, 0.771, 6.068], [3.615, 0.023, 8.423], [10.19, 6.201, 10.15], [8.544, 1.323, 6.184], [1.654, 8.799, 6.689], [7.317, 7.693, 6.166], [6.32, 3.353, 6.22], [7.698, 4.52, 10.96], [7.255, 3.286, 10.016], [10.498, 6.438, 8.61], [6.633, 5.747, 10.918], [9.074, 5.07, 10.354], [3.289, 8.769, 6.519], [4.272, 9.977, 7.038], [6.828, 8.263, 10.206], [0.65, 0.954, 12.294], [9.357, 2.268, 16.604], [1.027, 1.058, 5.9], [5.863, 3.055, 9.235], [3.034, 5.487, 8.085], [4.886, 2.149, 10.146], [7.544, 6.204, 6.808], [9.856, 7.644, 10.766], [8.376, 9.32, 8.049], [4.768, 1.209, 11.489], [8.35, 2.736, 13.326], [3.107, 3.1, 7.194], [0.102, 6.146, 7.03], [7.594, 2.522, 5.636], [7.888, 10.376, 5.768], [8.586, 1.48, 12.321], [9.104, 5.886, 6.501], [1.35, 9.315, 8.23], [1.868, 1.598, 11.503], [9.686, 0.281, 10.122], [0.959, 5.672, 10.983], [2.081, 4.222, 7.73], [1.308, 1.248, 7.505], [0.946, 4.78, 6.722], [2.177, 1.953, 5.122], [1.654, 3.19, 11.643], [8.712, 1.345, 7.829], [6.509, 9.665, 10.908], [7.343, 9.203, 6.769], [6.665, 4.953, 6.228], [5.743, 1.638, 12.679], [1.139, 9.95, 5.641], [4.991, 10.166, 11.011], [4.063, 5.519, 9.306], [8.544, 0.18, 8.953], [5.803, 9.532, 7.16], [6.145, 2.661, 7.699], [0.892, 7.412, 6.38], [7.179, 6.339, 8.387], [7.794, 3.998, 12.47], [1.449, 3.8, 9.161], [9.714, 0.474, 11.761], [2.012, 0.276, 8.617], [4.918, 3.121, 5.384], [3.372, 4.962, 10.654], [10.025, 1.533, 5.54], [1.822, 0.977, 10.019], [9.638, 7.992, 12.318], [5.226, 4.496, 8.972], [3.613, 2.255, 5.894], [4.781, 6.948, 9.452], [9.61, 9.56, 12.504], [1.485, 9.785, 22.994], [8.491, 8.113, 24.124], [-0.248, 5.677, 22.516], [-0.295, 6.451, 20.57], [8.486, 2.686, 21.847], [7.665, 3.318, 16.759], [8.501, 4.687, 23.021], [3.213, 0.731, 19.715], [5.058, 7.919, 20.371], [6.742, 6.868, 24.252], [6.448, 9.195, 15.228], [6.658, 1.249, 21.75], [4.989, 1.721, 23.698], [6.957, 9.0, 20.547], [8.285, 7.33, 12.8], [3.245, 6.919, 20.708], [1.77, 9.877, 19.95], [4.769, 4.498, 18.559], [3.232, 0.386, 23.531], [6.733, 0.385, 23.542], [4.989, 8.122, 24.117], [4.613, 9.826, 19.916], [3.266, 3.803, 21.469], [6.978, 9.5, 12.48], [1.476, 2.216, 19.938], [3.244, 9.308, 24.834], [-0.162, 1.164, 21.694], [8.492, 1.717, 23.714], [7.925, 9.1, 16.859], [6.643, 0.363, 19.783], [1.314, 7.826, 20.294], [3.252, 5.68, 22.514], [6.817, 10.353, 17.919], [1.491, 1.721, 23.696], [6.696, 6.344, 20.49], [1.48, 7.214, 22.317], [4.783, 5.674, 14.156], [3.293, 1.258, 21.664], [3.433, 9.129, 16.872], [9.926, 9.03, 20.255], [1.476, 2.832, 21.938], [5.002, 4.694, 23.011], [5.812, 2.458, 16.742], [-0.269, 0.383, 23.541], [4.982, 7.214, 22.312], [3.241, 6.866, 24.255], [3.246, 2.052, 18.056], [-0.263, 9.303, 24.842], [1.172, 10.063, 15.7], [-0.17, 0.424, 19.679], [6.731, 9.306, 24.842], [5.163, 1.921, 19.729], [1.501, 4.691, 23.012], [-0.258, 6.862, 24.261], [6.77, 3.749, 21.494], [6.757, 5.678, 22.514], [7.54, 3.906, 18.62], [9.573, 10.006, 17.769], [8.493, 1.334, 19.949], [4.991, 9.786, 22.982], [5.3, 2.014, 14.616], [9.14, 4.737, 15.853], [3.262, 7.298, 17.321], [6.382, 5.562, 18.505], [5.025, 2.81, 21.925], [1.488, 8.117, 24.122], [3.906, 0.753, 14.993], [7.928, 7.494, 18.269], [-0.295, 3.728, 21.505], [8.494, 7.21, 22.316], [8.485, 9.781, 22.996], [8.496, 7.647, 20.215], [1.004, 3.934, 17.19], [4.832, 2.823, 18.173], [1.188, 4.921, 14.602], [2.69, 8.667, 14.097], [4.125, 6.295, 15.813], [8.937, 10.381, 15.426], [-0.163, 0.597, 16.282], [1.6, 2.656, 18.19], [7.967, 5.99, 15.48], [0.745, 1.136, 17.949], [2.936, 9.922, 15.407], [6.759, 6.132, 14.212], [6.804, 5.244, 16.565], [4.985, 7.219, 18.513], [6.829, 8.148, 13.798], [8.336, 7.661, 15.406], [3.018, 6.11, 13.219], [4.571, 3.756, 14.287], [0.972, 2.005, 15.398], [1.724, 7.215, 18.554], [0.255, 3.727, 15.46], [1.588, 7.072, 15.928], [5.213, 7.676, 13.262], [1.863, 7.09, 14.184], [7.382, 2.552, 14.631], [9.788, 3.171, 13.909]]}, "run_times": ["melt and quench of 2 cells with the learned potential PET-MAD, 64 runs (170 atoms): 2,884 to 5,459 s each on 4 vCPUs (AMD EPYC).", "r²SCAN relaxation, 127 runs (170 atoms): 126 to 1,342 s each on 16 vCPUs (AMD EPYC, Intel Xeon).", "HSE06 single point, 4 runs (170 atoms): 478 to 1,537 s each on 16 vCPUs (AMD EPYC, Intel Xeon)."]}